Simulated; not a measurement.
{"formula": "LaCu2AlS4", "space_group": "I222", "property": "band gap under pressure", "method": {"name": "r²SCAN, from cells of slightly less and more volume with the shape and atoms relaxed, at 0 K", "program": "dft", "known_error": "In our tests of r²SCAN on nine mostly stiff crystals without moments, the gap's dE/d ln V was on average 1.0 eV from the measured one and its dE/dP 7 meV per GPa, though a soft crystal's error per GPa can be many times that."}, "notes": ["The remaining notes are on the crystal's structure and ground state.", "r²SCAN puts Cu's and Ag's filled d levels too high, so such a compound's gap is typically 0.6 to 1.1 eV too narrow, and can close."], "caution": "Some of these results are doubtful; see the notes after them.", "structure": {"cell": {"a": 6.307, "b": 6.649, "c": 7.507}, "sites": [["La", "2a", 0, 0, 0], ["Cu", "4j", 0, 0.5, 0.1818], ["Al", "2c", 0, 0, 0.5], ["S", "8k", 0.2088, 0.1925, 0.3276]], "relaxed_in": "r²SCAN", "starting_structure": "a calculated one from the Alexandria database"}, "values": {"gap_slope_with_pressure_meV_per_GPa": null, "gap_slope_with_log_volume_eV": null, "least_direct_gap_slope_with_log_volume_eV": null, "hydrostatic_bulk_modulus_GPa": 54.6}, "ground_state": {"method": "r²SCAN", "program": "dft", "energy_above_hull_meV_per_atom": 78, "band_gap_eV": 0.63, "magnetic_order": "none"}, "notes_on_the_results": {"notes": ["With 2% less and more volume (steps of 0.02 in ln V), and the shape and atoms relaxed, the pressure changes by +1.14 and −1.04 GPa, which is a bulk modulus of 54.6 GPa. Each 1% of volume changes a by 0.09%, b by 0.67% and c by 0.24%.", "The r²SCAN gap changes by −39 meV when squeezed and by +22 meV when stretched. Those make no single slope. The squeezed side alone gives a dE/d ln V of 1.97 eV and the stretched side 1.11, and neither counts as a result.", "The least direct gap changes by −18 meV when squeezed and by +34 meV when stretched. Those make no single slope. The squeezed side alone gives a dE/d ln V of 0.88 eV and the stretched side 1.72, and neither counts as a result.", "Its elastic constants didn't settle whether the structure is mechanically stable, and these results are for it with its symmetry kept."]}, "run_times": {"this_property": ["r²SCAN relaxation in a fixed cell, 6 runs (8 atoms, 256 k-points): from 6 s (1 step) to 13 s (5 steps) on 16 vCPUs (AMD EPYC), summing to 62 s.", "r²SCAN single point with band energies, 3 runs (8 atoms, bands at 57 k-points): from 15 s to 16 s (both of those: 144 k-points) on 4 vCPUs (AMD EPYC), summing to 47 s.", "Together these used 20 vCPU-minutes."]}}